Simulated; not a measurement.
{"formula": "Ag3SnSe2S2", "space_group": "C2", "property": "Mössbauer parameters", "of": {"nucleus": "119Sn"}, "method": {"name": "r²SCAN+rVV10", "program": "dft", "known_error": "In our tests its isomer shifts missed 27 measured ones by 0.12 mm/s on average, and its splittings were typically a quarter off, and too large for tin(II)."}, "notes": ["The parameters are for atoms at rest. Velocities are for the γ ray of 23.87 keV. The splitting has the sign of eQVzz, for the excited level's tabulated quadrupole moment Q of −132 mb (Stone, IAEA, INDC(NDS)-0833, 2021).", "The isomer shift is against CaSnO₃ or SnO₂, from the density at the nucleus by a straight line that is fitted to the measured shifts of 27 sites. How well it ranks similar crystals hasn't been tested.", "Spin–orbit coupling is left out, which can move the gradients at and beside Sn. In our tests it moved some heavy elements' by next to nothing, and Bi's in Bi₂Se₃ by over half."], "structure": {"cell": {"a": 13.087, "b": 5.824, "c": 5.854, "beta": 116.39}, "sites": [["Ag", "2a", 0, 0, 0], ["Ag", "4c", 0.2497, 0.0133, 0.7213], ["Sn", "2b", 0, 0.5169, 0.5], ["Se", "4c", 0.1281, 0.266, 0.8755], ["S", "4c", 0.1193, 0.7558, 0.3771]], "relaxed_in": "r²SCAN+rVV10", "starting_structure": "a calculated one from the Open Quantum Materials Database"}, "values": {"sites": {"Sn": {"isomer_shift_mm_per_s": 1.61, "quadrupole_splitting_mm_per_s": 0.02, "Vzz_1e21_V_per_m2": -0.29, "asymmetry": 0.32, "Vzz_axis": "at 75° to its shortest bond (to S)"}}}, "ground_state": {"method": "r²SCAN+rVV10", "program": "dft", "energy_above_hull_meV_per_atom": 63, "magnetic_order": "none"}, "notes_on_the_results": {"notes": ["By Löwdin's projections, Sn's valence shell holds 1.24 s and 2.00 p electrons, of which the p orbital along the axis of Vzz holds 0.68 electrons, and the two across it 0.66 each on average. These counts move charge from anions to cations, so they compare only between sites with like neighbours, and to about 0.03 electron. In our tests an imbalance of under 0.2 electron followed the gradient poorly. In a few test crystals an s electron was worth about +3.6 mm/s of shift, and a p electron −0.4."]}, "run_times": {"this_property": ["r²SCAN+rVV10 single point with electric field gradients, 2 runs (8 atoms): 28 s (972 k-points) and 46 s (2,000 k-points) on 16 vCPUs (AMD EPYC).", "r²SCAN+rVV10 single point (8 atoms, 432 k-points): 32 s on 16 vCPUs (AMD EPYC).", "Together these used 28 vCPU-minutes."]}}